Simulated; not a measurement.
{"formula": "Ca2MgN2", "space_group": "P2_1/c", "property": "electric field gradients and quadrupole couplings", "method": {"name": "r²SCAN", "program": "dft", "known_error": "In our tests on 74 crystals, 83 quadrupole couplings of various elements lay typically 10% from the measured ones, and within 25% four times in five, though small ones can be far off."}, "notes": ["The gradients are for atoms at rest. Vzz is the tensor's principal value of largest size. A coupling is the size of eQVzz/h, for the isotope's tabulated quadrupole moment Q (Stone, IAEA, INDC(NDS)-0833, 2021). A site's number counts its element's sites in the structure's order.", "The remaining notes are on the crystal's structure and ground state.", "The gap in r²SCAN is typically 20 to 30% too narrow, by our tests."], "values": {"sites": {"Ca1": {"Vzz_1e21_V_per_m2": -5.19, "asymmetry": 0.19, "isotope": "43Ca", "quadrupole_coupling_size_MHz": 5.12, "highest_NQR_line_MHz": 1.09}, "Ca2": {"Vzz_1e21_V_per_m2": -5.02, "asymmetry": 0.54, "isotope": "43Ca", "quadrupole_coupling_size_MHz": 4.95, "highest_NQR_line_MHz": 1.03}, "Mg": {"Vzz_1e21_V_per_m2": -1.58, "asymmetry": 0.08, "isotope": "25Mg", "quadrupole_coupling_size_MHz": 7.62, "highest_NQR_line_MHz": 2.28}, "N1": {"Vzz_1e21_V_per_m2": 2.16, "asymmetry": 0.65, "Vzz_axis": "at 26° to its shortest bond (to Mg)", "isotope": "14N", "quadrupole_coupling_size_MHz": 1.07, "highest_NQR_line_MHz": 0.973}, "N2": {"Vzz_1e21_V_per_m2": 2.52, "asymmetry": 0.56, "Vzz_axis": "at 68° to its shortest bond (to Mg)", "isotope": "14N", "quadrupole_coupling_size_MHz": 1.24, "highest_NQR_line_MHz": 1.11}}}, "structure": {"cell": {"a": 6.273, "b": 8.143, "c": 6.187, "beta": 97.3}, "sites": [["Ca", "4e", 0.0682, 0.1326, 0.1973], ["Ca", "4e", 0.3343, 0.6326, 0.9464], ["Mg", "4e", 0.3732, 0.1132, 0.8865], ["N", "4e", 0.2715, 0.5938, 0.558], ["N", "4e", 0.2793, 0.1577, 0.5504]], "relaxed_in": "r²SCAN", "starting_structure": "a calculated one from the Materials Project"}, "ground_state": {"method": "r²SCAN", "program": "dft", "energy_above_hull_meV_per_atom": 61, "magnetic_order": "none"}, "notes_on_the_results": {"notes": ["By Löwdin's projections, N1's p orbital along the axis of Vzz holds 1.49 electrons, and the two across it 1.54 each on average; N2's p orbital along the axis of Vzz holds 1.48 electrons, and the two across it 1.54 each on average. These counts move charge from anions to cations, so they compare only between sites with like neighbours, and to about 0.03 electron. In our tests an imbalance of under 0.2 electron followed the gradient poorly."]}, "run_times": {"this_property": ["r²SCAN single point with electric field gradients (20 atoms, 126 k-points): 10 s on 16 vCPUs (AMD EPYC).", "r²SCAN single point (20 atoms, 126 k-points): 12 s on 16 vCPUs (AMD EPYC).", "Together these used 5.9 vCPU-minutes."]}}